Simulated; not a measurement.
{"formula": "Ca4LaO(BO3)3", "space_group": "Cm", "property": "the elastic constants, and the bulk, shear and Young's moduli", "method": {"name": "small strains, starting from the crystal as relaxed in r²SCAN+D4", "program": "our DFT code", "run_in": "r²SCAN+D4", "as_run": ["Our DFT code strained the relaxed crystal, in r²SCAN+D4."], "in_general": "The cell is strained slightly along each independent direction, its atoms are relaxed, and the elastic constants are read from the stresses, in the ground state's own method and magnetic order. The moduli are Hill's means for a dense polycrystal at 0 K. They say how a perfect crystal gives at first, and nothing of when it yields or breaks. Our DFT code, VASP or ABINIT gives the forces and stresses, and our own scripts fit the constants to them. Outside our DFT code they also relax the atoms, and they correct VASP's stress for its cutoff."}, "notes": ["Our DFT code strained the relaxed crystal, in r²SCAN+D4."], "structure": {"cell": {"a": 8.125, "b": 16.003, "c": 3.62, "beta": 101.4}, "sites": [["Ca", "4b", 0, 0.1143, 0], ["Ca", "4b", 0.1287, 0.3184, 0.3379], ["La", "2a", 0.3531, 0, 0.6649], ["B", "2a", 0.7411, 0, 0.3764], ["B", "4b", 0.3133, 0.1957, 0.7584], ["O", "2a", 0.1729, 0, 0.0816], ["O", "2a", 0.5679, 0, 0.2783], ["O", "4b", 0.1602, 0.1687, 0.559], ["O", "4b", 0.3227, 0.2705, 0.9478], ["O", "4b", 0.3261, 0.4251, 0.4252], ["O", "4b", 0.4562, 0.1483, 0.7628]], "relaxed_in": "r²SCAN+D4", "starting_structure": "a measured one from the Crystallography Open Database"}, "values": {"bulk_modulus_in_GPa": 104, "shear_modulus_in_GPa": 42, "Young's_modulus_in_GPa": 110}, "notes_on_the_results": {"notes": ["Elastic constants in GPa (atoms relaxed under strains of about 1%, x along a and y in the plane of a and b): C₁₁ = 161, C₁₂ = 70.4, C₁₃ = 86.4, C₂₂ = 167, C₂₃ = 68.6, C₃₃ = 162, C₄₄ = 33.2, C₅₅ = 40.6, C₆₆ = 50.1, C₁₅ = −2.4, C₂₅ = 0.9, C₃₅ = 5.6, C₄₆ = 6.8.", "A polycrystal, by Hill's mean: bulk modulus 104 GPa, shear modulus 41.5 GPa, Young's modulus 110 GPa, Poisson's ratio 0.32.", "A scan of these strained cells with the program dftd4 found no sharp step in D4."]}, "run_times": {"this_calculation": ["Our DFT code, r²SCAN+D4 relaxation in a fixed cell for the elastic constants, 9 runs (18 atoms, 81 k-points): from 8 s (3 steps) to 39 s (7 steps) on 16 vCPUs, summing to 3.0 min.", "dftd4, D4 dispersion coefficients under strain (18 atoms): 2 s on 4 vCPUs (AMD EPYC).", "Together these used 49 vCPU-minutes."]}}